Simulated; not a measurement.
{"formula": "Dy2Al3Ge4", "space_group": "Cmce", "property": "orbital make-up of the electronic states", "method": {"name": "r²SCAN, with Löwdin's projections of the states", "program": "our DFT code", "known_error": "In our tests on 61 crystals, our DFT code and VASP agreed within 0.05 eV on a centre and 1 point on a share nine times in ten, but another choice of orbitals often changes a share by 10 to 60% of itself, and typically moves a centre by 0.1 eV, or by 0.3 for an early metal's d and 0.7 for a metal's p."}, "notes": ["Our DFT code projects the states on free atoms' orbitals, made orthogonal by Löwdin's method, and our own script averages over energy, so counts and shares are approximate.", "A shell's centre is the mean energy of the middle 80% of its filled states, over all its element's atoms, and its marks are the means around their 10% and 90% points. Its count includes its share of the bonds, so a formally empty shell has one too.", "Energies are from the Fermi level, and states are counted down to −17 eV. A shell may have gaps between its marks, so its centre is a mean and needn't be a level. Weight in a distant band can pull a mark far out, and the centre too.", "Densities of states are of both spins, and are converged to about 5%, except beside narrow peaks and in dips. Those at the Fermi level are averaged over about 0.1 eV, so beside a steep edge they take in its tail.", "The rest of the states lies in shells that aren't named, such as most elements' outer s, or in no orbital, as between the atoms. Most metals' empty p shells aren't projected on, so their neighbours' counts and shares take in part of that weight.", "The d shell of Dy is wide enough to take in part of the neighbours' states, so its weight in the filled states and at the Fermi level can be too high.", "The remaining notes are on the crystal's structure and ground state.", "Dy is calculated as trivalent, with its 4f electrons held in the core, so their moment and levels are left out. Its PAW file is pslibrary's, regenerated with an added f projector that was set by agreement with VASP."], "structure": {"cell": {"a": 6.012, "b": 14.626, "c": 7.819}, "sites": [["Dy", "8f", 0, 0.1144, 0.4191], ["Al", "4a", 0, 0, 0], ["Al", "8e", 0.25, 0.2845, 0.25], ["Ge", "8e", 0.25, 0.4556, 0.25], ["Ge", "8f", 0, 0.1866, 0.0547]], "relaxed_in": "r²SCAN", "starting_structure": "a calculated one from the Materials Project"}, "values": {"filled_shells": {"Dy 5d": {"electrons_per_atom": 2.2, "centre_eV": -3.39, "lower_mark_eV": -8.8, "upper_mark_eV": -0.8}, "Al 3p": {"electrons_per_atom": 1.9, "centre_eV": -5.39, "lower_mark_eV": -10.6, "upper_mark_eV": -1.8}, "Ge 4s": {"electrons_per_atom": 1.3, "centre_eV": -8.94, "lower_mark_eV": -11.5, "upper_mark_eV": -3.2}, "Ge 4p": {"electrons_per_atom": 3.0, "centre_eV": -3.57, "lower_mark_eV": -7.2, "upper_mark_eV": -1.2}}, "states_at_the_fermi_level_per_eV_per_atom": 0.23, "mean_states_per_eV_per_atom_in_ranges_from_the_fermi_level": {"−1.5 to 0 eV": 0.25, "−0.3 to 0 eV": 0.23, "0 to 0.3 eV": 0.3, "0 to 1.5 eV": 0.53}, "shares_at_the_fermi_level_percent": {"Dy 5d": 33, "Ge 4p": 27, "Al 3p": 15, "Ge 4s": 6, "the rest": 18}, "states_at_the_fermi_level_per_eV_per_atom_of_its_element": {"Dy 5d": 0.34, "Al 3p": 0.1, "Ge 4s": 0.033, "Ge 4p": 0.14}}, "ground_state": {"method": "r²SCAN", "program": "our DFT code", "energy_above_hull_meV_per_atom": 55, "magnetic_order_without_4f_moments": "none"}, "notes_on_the_results": {"notes": ["Within 1.5 eV of the Fermi level the density of states, per eV and atom and averaged over about 0.1 eV, is highest (0.63) at +0.65 eV. Within 1.5 eV of the Fermi level it is lowest (0.14) at −0.35 eV."]}, "run_times": {"this_property": ["Our DFT code, r²SCAN single point with density of states (18 atoms, 245 k-points, 1,296-point k-mesh for the density of states): 57 s on 16 vCPUs (AMD EPYC)."]}}